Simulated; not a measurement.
{"formula": "Ra2CdRuO6", "space_group": "Fm-3m", "property": "Mössbauer parameters", "of": {"nucleus": "99Ru"}, "method": {"name": "r²SCAN", "program": "dft", "known_error": "In our tests its isomer shifts missed 11 measured ones by 0.06 mm/s on average, of a range of 1.9."}, "notes": ["The parameters are for atoms at rest. Velocities are for the γ ray of 89.4 keV. The coupling is eQVzz, for the excited level's tabulated quadrupole moment Q of +231 mb (Stone, IAEA, INDC(NDS)-0833, 2021).", "The hyperfine field rests on the calculated magnetic order, leaves out its orbital and dipolar parts, which can be as large, and isn't given as a value. In our tests on two oxides, with parallel spins, it was 0.9 and 2.9 times the measured one.", "The isomer shift is against Ru metal, from the density at the nucleus by a straight line that is fitted to the measured shifts of 11 sites. Four of those are complex ions, which we calculated in salts of our own choice. We haven't compared this nucleus's calculated couplings with measured ones.", "The gradients are those of the magnetic state, whose order, uneven filling of the orbitals or slight distortion can give a site a gradient or an asymmetry that the structure's symmetry forbids.", "The gradient at Ru depends on how its open d shell is filled, which spin–orbit coupling, left out here, can change. In our tests on four salts of Fe with nearly degenerate d orbitals, the splittings were mostly 1.6 to 3 times too large.", "The remaining notes are on the crystal's structure and ground state.", "Nearly all the compounds of Ra from which the hull is built are copies of like elements' compounds, so a missing competing phase is likelier than usual.", "Without a U, r²SCAN can turn an insulating oxide or halide with moments into a metal.", "The magnetic orders were compared without spin–orbit coupling, which is strong on Ru, and can change which is lowest.", "r²SCAN can give a metal moments that are too large, or that the real one lacks, and can choose the wrong order."], "caution": "The crystal's structure or ground state is in some doubt; see the notes after the results.", "structure": {"cell": {"a": 8.399}, "sites": [["Ra", "8c", 0.25, 0.25, 0.25], ["Cd", "4a", 0, 0, 0], ["Ru", "4b", 0.5, 0.5, 0.5], ["O", "24e", 0.2708, 0, 0]], "relaxed_in": "r²SCAN", "starting_structure": "a guess, made by putting other elements into another crystal's structure, with its cell estimated from like compounds, by learned potentials and a fit to DFT's volumes"}, "values": {"sites": {"Ru": {"isomer_shift_mm_per_s": 0.25, "quadrupole_coupling_mm_per_s": -0.54, "Vzz_1e21_V_per_m2": -6.91, "asymmetry": 0, "Vzz_axis": "along ⟨111⟩", "contact_hyperfine_field_T": null}}}, "ground_state": {"method": "r²SCAN", "program": "dft", "energy_above_hull_meV_per_atom": 0, "magnetic_order": "antiferromagnetic", "kind_of_order_is_decided_in_this_method": false}, "notes_on_the_results": {"notes": ["At Ru the calculation gives a contact hyperfine field of size 34.9 T.", "By Löwdin's projections, Ru's d orbitals hold 5.92 electrons, and dxy + dx²−y² − (dxz + dyz)/2 − dz² is −0.13, with z along the axis of Vzz. These counts move charge from anions to cations, so they compare only between sites with like neighbours, and to about 0.03 electron. A positive imbalance makes Vzz more positive, but uneven p orbitals, which aren't counted, often outweigh it.", "The structure's symmetry would allow no gradient at Ru, but the magnetic order, or a distortion too slight to be shown, breaks that symmetry.", "The remaining notes are on the crystal's structure and ground state.", "The crystal's relaxation began in space group C2/m with 10 atoms in the primitive cell, and ended within 0.03 Å of the higher symmetry of space group Fm-3m.", "The magnetic order is undecided, since the lowest states are too close to rank with confidence."]}, "run_times": {"this_property": ["r²SCAN single point with electric field gradients, 2 runs (20 atoms, spin-polarised): 50 s (288 k-points) and 85 s (720 k-points) on 16 vCPUs (Intel Xeon).", "r²SCAN single point (20 atoms, 288 k-points, spin-polarised): 84 s on 16 vCPUs (Intel Xeon).", "Together these used 58 vCPU-minutes."]}}